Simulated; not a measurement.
{"formula": "ZrNiGa2", "space_group": "I4mm", "property": "orbital make-up of the electronic states", "method": {"name": "r²SCAN, with Löwdin's projections of the states", "program": "our DFT code", "known_error": "In our tests on 61 crystals, our DFT code and VASP agreed within 0.05 eV on a centre and 1 point on a share nine times in ten, but another choice of orbitals often changes a share by 10 to 60% of itself, and typically moves a centre by 0.1 eV, or by 0.3 for an early metal's d and 0.7 for a metal's p."}, "notes": ["Our DFT code projects the states on free atoms' orbitals, made orthogonal by Löwdin's method, and our own script averages over energy, so counts and shares are approximate.", "A shell's centre is the mean energy of the middle 80% of its filled states, over all its element's atoms, and its marks are the means around their 10% and 90% points. Its count includes its share of the bonds, so a formally empty shell has one too.", "Energies are from the Fermi level, and states are counted down to −12 eV, or −17 for Zr 4d, Ga 4s and Ga 4p. A shell may have gaps between its marks, so its centre is a mean and needn't be a level. Weight in a distant band can pull a mark far out, and the centre too.", "Densities of states are of both spins, and are converged to about 5%, except beside narrow peaks and in dips. Those at the Fermi level are averaged over about 0.1 eV, so beside a steep edge they take in its tail.", "The rest of the states lies in shells that aren't named, such as most elements' outer s, or in no orbital, as between the atoms. Most metals' empty p shells aren't projected on, so their neighbours' counts and shares take in part of that weight.", "The remaining notes are on the crystal's structure and ground state.", "A real form can lie above another if it is made at high pressure or temperature. DFT can also misrank two forms, as r²SCAN puts rutile above anatase, and hcp Co above bcc."], "caution": "The crystal's structure or ground state is in some doubt; see the notes after the results.", "structure": {"cell": {"a": 12.297, "c": 8.072}, "sites": [["Zr", "2a", 0, 0, 0], ["Zr", "2a", 0, 0, 0.438], ["Zr", "8c", 0.2033, 0.2033, 0.569], ["Zr", "8d", 0.2864, 0, 0.0604], ["Ni", "4b", 0, 0.5, 0.3314], ["Ni", "8c", 0.1626, 0.1626, 0.9039], ["Ni", "8d", 0.2175, 0, 0.4162], ["Ga", "8c", 0.1343, 0.1343, 0.2215], ["Ga", "8d", 0.1586, 0, 0.728], ["Ga", "8d", 0.3824, 0, 0.5799], ["Ga", "16e", 0.1407, 0.3522, 0.3171]], "relaxed_in": "r²SCAN", "starting_structure": "a calculated one from the Materials Project"}, "values": {"filled_shells": {"Zr 4d": {"electrons_per_atom": 3.1, "centre_eV": -2.72, "lower_mark_eV": -6.6, "upper_mark_eV": -0.6}, "Ni 3d": {"electrons_per_atom": 8.8, "centre_eV": -2.5, "lower_mark_eV": -3.6, "upper_mark_eV": -1.4}, "Ga 4s": {"electrons_per_atom": 1.1, "centre_eV": -7.32, "lower_mark_eV": -10.1, "upper_mark_eV": -3.3}, "Ga 4p": {"electrons_per_atom": 2.3, "centre_eV": -3.76, "lower_mark_eV": -8.2, "upper_mark_eV": -1.1}}, "states_at_the_fermi_level_per_eV_per_atom": 0.37, "mean_states_per_eV_per_atom_in_ranges_from_the_fermi_level": {"−1.5 to 0 eV": 0.48, "−0.3 to 0 eV": 0.27, "0 to 0.3 eV": 0.39, "0 to 1.5 eV": 0.55}, "shares_at_the_fermi_level_percent": {"Zr 4d": 49, "Ni 3d": 24, "Ga 4p": 19, "Ga 4s": 3, "the rest": 5}, "states_at_the_fermi_level_per_eV_per_atom_of_its_element": {"Zr 4d": 0.73, "Ni 3d": 0.36, "Ga 4s": 0.02, "Ga 4p": 0.14}}, "ground_state": {"method": "r²SCAN", "program": "our DFT code", "energy_above_hull_meV_per_atom": 13, "magnetic_order": "none"}, "notes_on_the_results": {"notes": ["Within 1.5 eV of the Fermi level the density of states, per eV and atom and averaged over about 0.1 eV, is highest (0.78) at the lower end of that range. Within 1.5 eV of the Fermi level it is lowest (0.25) at −0.15 eV.", "The remaining notes are on the crystal's structure and ground state.", "The crystal lies 13 meV per atom above another structure of this formula, one from Alexandria in space group Cmcm."]}, "run_times": {"this_property": ["Our DFT code, r²SCAN single point with density of states (40 atoms, 6×6×6 k-mesh, 10×10×10 k-mesh for the density of states): 12 min on 16 vCPUs (AMD EPYC)."]}}